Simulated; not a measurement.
{"formula": "YScPd2Sb2", "space_group": "Pm", "property": "relaxed structure and formation energy", "method": {"name": "r²SCAN", "program": "dft", "known_error": "On compounds other than oxides and halides in our tests, it missed measured formation enthalpies by 0.06 eV per atom and volumes by 1.6% on average. Its competing phases and elements may have used any of our builds. Put on one zero, their energies agreed within 0.13 meV per atom in nine of ten, but about one magnetic run in fifty ended in another state."}, "notes": ["A learned potential took the relaxation's first steps, and DFT finished it. No distortion of lower symmetry was looked for, except any that an order of spins or orbitals brings, so the crystal may be unstable against one.", "The values with spin–orbit coupling rest on a further run, with no atom moved. All the others leave it out.", "The hull is built from a list of measured and predicted phases of these elements, in the same method. Most of those were relaxed by a learned potential and then loosely by DFT, which in a few left the potential's cell as it was.", "In our tests the cohesive energies of 22 transition metals missed by 0.4 eV per atom on average, and a compound carries its elements' errors in proportion.", "A label such as Y1 counts that element's sites, in the structure's order.", "Our list of phases has no other structure of this formula, so none was compared."], "caution": "Some of these results are doubtful; see the notes after them.", "values": {"formation_energy_eV_per_atom": -1.182, "energy_above_hull_meV_per_atom": 11, "cohesive_energy_eV_per_atom": 4.75, "band_gap_eV": 0.29, "gap_is_direct": false, "least_direct_gap_eV": 0.31, "density_g_per_cm3": 7.26, "volume_Å3_per_atom": 22.48, "magnetic_order": "none", "formation_energy_with_spin_orbit_eV_per_atom": -1.178, "band_gap_with_spin_orbit_eV": 0.23, "least_direct_gap_with_spin_orbit_eV": 0.24, "dimensions_of_bonding": 3, "is_polar": true, "nearest_neighbours_Å": {"Sc–Pd": 2.71, "Pd–Sb": 2.72, "Y–Pd": 2.81}, "neighbours": {"Y1, Y2, Y3 and Y4": "4 Pd at 2.81 to 2.87 Å and 6 Sb at 3.19 to 3.32 Å", "Sc1, Sc2, Sc3 and Sc4": "4 Pd at 2.71 to 2.78 Å and 6 Sb at 3.17 to 3.26 Å", "Pd1": "4 Y (3 at 2.81 and 1 at 2.83 Å) and 4 Sb (3 at 2.84 and 1 at 2.86 Å)", "Pd2, Pd4 and Pd8": "4 Sb at 2.72 to 2.80 Å, 3 Sc at 2.76 to 2.78 Å and 1 Y at 2.85 to 2.87 Å", "Pd3, Pd5 and Pd7": "4 Sb at 2.73 to 2.85 Å, 2 Sc at 2.74 to 2.77 Å and 2 Y at 2.84 to 2.86 Å", "Pd6": "1 Sc at 2.71 Å, 4 Sb (2 at 2.78, 1 at 2.80 and 1 at 2.94 Å) and 3 Y (2 at 2.82 and 1 at 2.84 Å)", "Sb1 and Sb6": "4 Pd at 2.72 to 2.80 Å, 2 Y at 3.19 to 3.25 Å and 4 Sc at 3.17 to 3.25 Å", "Sb2": "4 Pd (1 at 2.73, 2 at 2.78 and 1 at 2.84 Å), 2 Sc at 3.21 Å and 4 Y (1 at 3.24, 1 at 3.25 and 2 at 3.26 Å)", "Sb3": "4 Pd (2 at 2.72 and 2 at 2.75 Å), 5 Sc (1 at 3.17, 2 at 3.22 and 2 at 3.23 Å) and 1 Y at 3.24 Å", "Sb4": "4 Pd (1 at 2.75, 2 at 2.80 and 1 at 2.86 Å), 3 Sc (1 at 3.19 and 2 at 3.20 Å) and 3 Y (2 at 3.25 and 1 at 3.32 Å)", "Sb5": "4 Pd at 2.84 Å, 1 Sc at 3.18 Å and 5 Y (4 at 3.24 and 1 at 3.32 Å)", "Sb7": "4 Pd at 2.85 Å, 4 Y (2 at 3.22 and 2 at 3.23 Å) and 2 Sc at 3.25 and 3.26 Å", "Sb8": "4 Pd (3 at 2.79 and 1 at 2.94 Å), 3 Sc (1 at 3.17 and 2 at 3.21 Å) and 3 Y (1 at 3.25 and 2 at 3.26 Å)"}, "lowest_mixture_of_other_formulas": [{"formula": "ScPdSb", "space_group": "F-43m", "share_of_atoms": 0.5, "formation_energy_eV_per_atom": -1.141, "structure_is_from": "the Materials Project"}, {"formula": "YPdSb", "space_group": "F-43m", "share_of_atoms": 0.5, "formation_energy_eV_per_atom": -1.244, "structure_is_from": "the Materials Project"}], "energy_above_that_mixture_meV_per_atom": 11}, "structure": {"cell": {"a": 9.141, "b": 4.568, "c": 13.704, "beta": 109.43}, "sites": [["Y", "1a", 0, 0, 0], ["Y", "1a", 0.2501, 0, 0.4977], ["Y", "1a", 0.5021, 0, 0.9999], ["Y", "1b", 0.1239, 0.5, 0.7468], ["Sc", "1a", 0.7475, 0, 0.4961], ["Sc", "1b", 0.3764, 0.5, 0.2498], ["Sc", "1b", 0.6258, 0.5, 0.7464], ["Sc", "1b", 0.8751, 0.5, 0.2504], ["Pd", "1a", 0.1868, 0, 0.8734], ["Pd", "1a", 0.4413, 0, 0.3701], ["Pd", "1a", 0.6862, 0, 0.8671], ["Pd", "1a", 0.9303, 0, 0.3711], ["Pd", "1b", 0.0656, 0.5, 0.1323], ["Pd", "1b", 0.3227, 0.5, 0.6255], ["Pd", "1b", 0.568, 0.5, 0.1317], ["Pd", "1b", 0.8042, 0.5, 0.6183], ["Sb", "1a", 0.1257, 0, 0.251], ["Sb", "1a", 0.3794, 0, 0.7483], ["Sb", "1a", 0.6265, 0, 0.2506], ["Sb", "1a", 0.8687, 0, 0.7432], ["Sb", "1b", 0.2524, 0.5, 0.0034], ["Sb", "1b", 0.5023, 0.5, 0.4949], ["Sb", "1b", 0.7508, 0.5, 0.9987], ["Sb", "1b", 0.9941, 0.5, 0.4957]], "relaxed_in": "r²SCAN", "before_relaxation": {"source": "a calculated one from the Open Quantum Materials Database", "space_group": "Pm", "cell": {"a": 9.176, "b": 4.584, "c": 13.755, "beta": 109.42}, "sites": [["Y", "1a", 0, 0, 0], ["Y", "1a", 0.2499, 0, 0.4975], ["Y", "1a", 0.502, 0, 1], ["Y", "1b", 0.1238, 0.5, 0.7466], ["Sc", "1a", 0.7478, 0, 0.4963], ["Sc", "1b", 0.3768, 0.5, 0.25], ["Sc", "1b", 0.6256, 0.5, 0.7466], ["Sc", "1b", 0.8752, 0.5, 0.2502], ["Pd", "1a", 0.1868, 0, 0.8734], ["Pd", "1a", 0.4418, 0, 0.3704], ["Pd", "1a", 0.6858, 0, 0.8672], ["Pd", "1a", 0.9304, 0, 0.3708], ["Pd", "1b", 0.066, 0.5, 0.1321], ["Pd", "1b", 0.3225, 0.5, 0.6252], ["Pd", "1b", 0.568, 0.5, 0.1317], ["Pd", "1b", 0.804, 0.5, 0.6186], ["Sb", "1a", 0.1262, 0, 0.251], ["Sb", "1a", 0.3788, 0, 0.7482], ["Sb", "1a", 0.6266, 0, 0.2506], ["Sb", "1a", 0.8688, 0, 0.7434], ["Sb", "1b", 0.2524, 0.5, 0.0033], ["Sb", "1b", 0.5022, 0.5, 0.4949], ["Sb", "1b", 0.7508, 0.5, 0.9988], ["Sb", "1b", 0.994, 0.5, 0.4956]]}}, "notes_on_the_results": {"notes": ["With a gap as narrow as this crystal's, r²SCAN can put the wrong valley lowest, as it does in Ge.", "The formation energy is relative to hcp Y (ferromagnetic in r²SCAN, unlike the real metal; the moments lower that metal by about 40 meV per Y atom), hcp Sc (ferromagnetic in r²SCAN, unlike the real metal; the moments lower that metal by about 40 meV per Sc atom), fcc Pd (ferromagnetic in r²SCAN, unlike the real metal; the moments lower that metal by about 10 meV per Pd atom) and rhombohedral Sb.", "No moments survive from a start with parallel spins.", "The band gap is indirect, from Γ to the zone-boundary point k = (0, 0.5, 0.5). The least direct gap lies at Γ. Here k is in the reciprocal axes of the conventional cell.", "Spin–orbit coupling changes the gap by at most a third, and on average narrows the direct gaps by under a third of the least one, so the bands are taken not to be inverted by it. Its band edges weren't searched for again with spin–orbit coupling, so its gap with that may be too wide.", "Without spin–orbit coupling, a narrow gap in r²SCAN of a compound of Sb, Te, Hg or Tl can be too wide as well as too narrow."]}, "run_times": {"relaxation_and_ground_state": ["The learned potential PET-MAD, first guess at the structure, which DFT may not use (24 atoms): 13 s on 4 vCPUs (Intel Xeon).", "r²SCAN single point, 3 runs (24 atoms): from 36 s (24 k-points, light settings) to 67 s (18 k-points, spin-polarised) on 4 vCPUs (Intel Xeon), summing to 2.5 min.", "r²SCAN single point, 3 runs (24 atoms): from 26 s (24 k-points, spin-polarised, light settings) to 62 s (96 k-points) on 16 vCPUs (Intel Xeon), summing to 2.4 min.", "r²SCAN relaxation (24 atoms, 48 k-points, 4 steps): 29 s on 16 vCPUs (Intel Xeon).", "r²SCAN single point with band energies, 3 runs (24 atoms, 48 k-points): from 10 s (bands at 5 k-points) to 97 s (bands at 86 k-points) on 16 vCPUs, summing to 2.2 min.", "r²SCAN+SOC single point with band energies (24 atoms, 24 k-points, bands at 14 k-points): 35 s on 16 vCPUs (AMD EPYC).", "Together these used 1.7 vCPU-hours."]}}